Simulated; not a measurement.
{"formula": "IrP2", "space_group": "P2_1/c", "property": "point defect", "of": {"defect": "Ge on P's site", "site": ["P", "4e", 0.3422, 0.6183, 0.1298]}, "method": {"name": "HSE06 supercell at one k-point, with the atoms held where r²SCAN left them after a search in PBEsol, and corrected for its size", "program": "VASP 6.6.1, with our DFT code for the band gap and the permittivities, our DFT code for the step to the valence-band top, and pydefect 0.10.1 for the correction", "known_error": "Only two deep acceptors' levels were checked, which were 0.06 and 0.13 eV deeper than measured. Any check of this hybrid's levels against measurement, here or in the notes, used r²SCAN's step from the supercell's highest filled level to the valence-band top. None was repeated with the hybrid's own step, which is used here. That step is calculated in our DFT code, and is taken to be the same in VASP."}, "notes": ["Charges from +1 to −1 were calculated, in a supercell of 72 atoms whose images lie 11.0 Å apart. There, at one mean-value k-point, away from Γ, VASP relaxed nine defect structures with PBEsol, and then, with r²SCAN, the best at each charge that the defect held. A relaxation stops, often at its first step in the second functional, once it is predicted to gain under 4 meV more in the first or 8 meV in the second, and that gain is counted. One that runs out of steps may have up to 50 meV left. The size correction (after Kumagai and Oba) uses a static permittivity of 20 to 22 by axis. Of two sites it is on the one that is lowest at a charge of −1, by 0.11 eV in PBEsol. Its other charges were started only there, and on another site its levels may differ.", "Only the nearest neighbours are listed, so longer bonds may be left out."], "caution": "Some of these results are doubtful; see the notes after them.", "structure": {"cell": {"a": 5.771, "b": 5.806, "c": 5.87, "beta": 111.32}, "sites": [["Ir", "4e", 0.2278, 0.0011, 0.2085], ["P", "4e", 0.1654, 0.1235, 0.8119], ["P", "4e", 0.3422, 0.6183, 0.1298]], "relaxed_in": "r²SCAN", "starting_structure": "a calculated one from the Materials Project"}, "values": {"host_band_gap_eV": 1.17, "stable_charges": [0, -1], "transition_levels": [{"charges": "0/-1", "above_valence_band_eV": null, "below_conduction_band_eV": null}]}, "ground_state": {"method": "r²SCAN", "program": "our DFT code", "energy_above_hull_meV_per_atom": 0, "magnetic_order": "none"}, "notes_on_the_results": {"notes": ["VASP then ran HSE06 on two of the defect's structures and on the perfect cell, with the atoms held. Those are the states that were stable in r²SCAN or might become so, and the hybrid hasn't tested any other charge. The valence-band top is the perfect cell's highest level, moved by HSE06's own step from its k-point to the true top, and the gap of 1.2 eV is HSE06's by our DFT code. These values leave out spin–orbit coupling, which hardly changes the ground state's gap. The step from the perfect cell's highest filled level to the valence-band top is 0.24 eV, by two HSE06 runs in our DFT code on r²SCAN's structures: the perfect supercell at its one k-point, and the crystal's own cell on a k-mesh. Having only one k-point shifts that level, usually downwards through the exact exchange, and counting the step from it cancels that error.", "A carrier is widely spread in the hybrid. In so small a cell its exchange with itself and the size correction then make its level too deep, so that isn't settled. In our tests such acceptors came out 0.15 to 0.35 eV deeper than measured.", "As the Fermi level rises through the gap, the defect's charge goes from 0 to −1. (0/−1) isn't settled, and came out 0.11 eV above the valence-band top and 1.05 eV below the conduction-band bottom. No positive state was found to be stable in the gap.", "Counting from the valence-band top, the study from r²SCAN's energies, in the same gap, has (0/−1) shallow, about 0.016 eV from the valence-band top by a hydrogen-like model.", "At a charge of −1, it has 1 P at 2.30 Å and 3 Ir at 2.46 to 2.50 Å, where P had 1 P at 2.22 Å and 3 Ir at 2.41 Å. At a charge of 0, with one unpaired electron, it has 1 P at 2.30 Å and 3 Ir at 2.49 Å, where P had 1 P at 2.22 Å and 3 Ir at 2.41 Å.", "At a charge of 0 a carrier has a wide orbital, which in so small a cell gains up to 0.12 eV too much by exchange with itself, so it may be bound that much less.", "The remaining notes are on the crystal's structure and ground state.", "At its size, the gap in r²SCAN is typically 20 to 40% too narrow, by our tests, and can be under half the real one."]}, "run_times": {"this_property": ["Our DFT code, r²SCAN single point (12 atoms, 48 k-points): 7 s on 4 vCPUs (AMD EPYC).", "Our DFT code, HSE06 single point with band energies (12 atoms, 80 k-points, bands at 5 k-points): 1.7 min on 16 vCPUs (AMD EPYC).", "Our DFT code, r²SCAN single point with band energies (12 atoms, 96 k-points, bands at 4 k-points): 13 s on 4 vCPUs (AMD EPYC).", "Our DFT code, r²SCAN DFPT Γ-point phonons, permittivity and Born charges with their ground state (12 atoms, 80 k-points, further k-points of its own for the field's response): 34 s on 16 vCPUs (AMD EPYC).", "pydefect, finite-size charge corrections, 9 runs: 1 to 3 s each on 4 vCPUs (AMD EPYC), summing to 18 s.", "Our DFT code, HSE06 single point of the perfect supercell for the step to the valence-band top (72 atoms, 1 k-point): 26 s on 16 vCPUs (Intel Xeon).", "Our DFT code, HSE06 single point with band edges for the step to the valence-band top (12 atoms, 125 k-points): 76 s on 16 vCPUs (Intel Xeon).", "Its runs, timed or not, include those on the perfect crystal, and the semilocal search for the defect's structures."]}}